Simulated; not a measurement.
{"formula": "Ca5LaPt6", "space_group": "Cmmm", "property": "plasma frequency and Fermi velocity", "method": {"name": "r²SCAN", "program": "The DFT code and BoltzTraP2 26.3.1", "known_error": "In our tests on 28 metals, its plasma frequencies missed the measured ones by 13% in the median and were mostly too high, most of all in the magnets Fe and FeSn, at 1.7 and 2.6 times the measured."}, "notes": ["BoltzTraP2 interpolated the bands from 972 irreducible k-points. The sums over the Fermi surface are at 300 K, without spin–orbit coupling. The plasma frequency is Drude's, unscreened. All electrons are taken to have one mean free path λ, which isn't calculated. Correlations that make electrons heavier are left out."], "values": {"plasma_frequency_eV": 4.02, "rms_fermi_velocity_1e5_m_per_s": 7.93, "resistivity_times_mean_free_path_1e-16_ohm_m2": 26.1, "lowest_plasma_frequency_eV": 3.9, "highest_plasma_frequency_eV": 4.14, "resistivity_times_mean_free_path_along_best_axis_1e-16_ohm_m2": 24.0, "resistivity_times_mean_free_path_along_worst_axis_1e-16_ohm_m2": 28.1}, "structure": {"cell": {"a": 4.961, "b": 14.847, "c": 7.005}, "sites": [["Ca", "2a", 0, 0, 0], ["Ca", "4i", 0, 0.333, 0], ["Ca", "4j", 0, 0.3288, 0.5], ["La", "2d", 0, 0, 0.5], ["Pt", "4l", 0, 0.5, 0.2509], ["Pt", "8n", 0, 0.1651, 0.2476]], "relaxed_in": "r²SCAN", "starting_structure": "a calculated one from the Alexandria database"}, "ground_state": {"method": "r²SCAN", "program": "dft", "energy_above_hull_meV_per_atom": 35, "magnetic_order": "none"}, "notes_on_the_results": {"notes": ["The plasma frequency is 4.14 eV along c, 4.03 along a and 3.90 along b, with a root mean square of 4.02. On their own k-mesh, these sums have 0.21 states per eV and atom at the Fermi level.", "The resistivity times λ is 24.0 × 10⁻¹⁶ Ω m² along c, 26.6 along a and 28.1 along b, with a harmonic mean of 26.1."]}, "run_times": {"this_property": ["r²SCAN single point with band energies, 7 runs (12 atoms, 200 k-points): from 13 s (bands at 70 k-points) to 45 s (bands at 972 k-points) on 16 vCPUs (AMD EPYC), summing to 3.1 min.", "BoltzTraP2, band interpolation and Boltzmann transport, 4 runs (12 atoms, 6 bands): from 9 s (972 irreducible k-points) to 15 s (168 irreducible k-points) on 4 vCPUs (AMD EPYC), summing to 48 s.", "Together these used 53 vCPU-minutes."]}}